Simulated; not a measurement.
{"formula": "Mg2NiPdGe2", "space_group": "Ibam", "property": "optical response and colour of a metal", "method": {"name": "r²SCAN", "program": "dft", "known_error": "In our tests on 21 metals, its reflectance near 633 nm missed the measured one by 4 percentage points in the median, but by 19 to 28 in copper, TiN and AuAl₂, and in an earlier test by 38 in VN."}, "notes": ["The spectrum is that of independent particles, without local fields or spin–orbit coupling. The free electrons' damping isn't calculated, but taken as 0.1 eV. The transitions between bands are smeared by 0.1 eV, and their lifetimes, which would smooth peaks and dips, are left out.", "A reflectance is a flat surface's at normal incidence, and the colour is that of its mirror reflection in daylight. They and ε are means over polarisations. The film is free-standing and has that mean ε, and the sunlight is AM1.5G. The sphere is far smaller than the wavelength, and a value for a range is a mean over photon energy. The dip is the lowest clear local minimum from 390 to 750 nm, and its place is only rough.", "The lowest plasmon is taken as the first energy at which ε₁ rises through zero with an ε₂ under 2, or under 5 if that zero is sharp. The strongest peak of energy loss can lie far higher. Over 8 eV ε₁ often grazes zero, so the plasmon can be many eV wide, and another zero could have counted. Its energy hasn't been tested against measurement."], "values": {"unscreened_plasma_energy_of_free_electrons_eV": 5.02, "least_unscreened_plasma_energy_over_polarisations_eV": 4.75, "polarisation_of_plasmon_and_onset": "none, as they are those of the mean ε", "lowest_plasmon_eV": 15.78, "interband_onset_eV": null, "reflectance_percent": {"450 nm": 35, "550 nm": 50, "633 nm": 51, "650 nm": 51}, "permittivity_at_633_nm": {"ε1": -3.1, "ε2": 11}, "dip_in_reflectance": {"wavelength_nm": 450, "reflectance_percent": 35}, "interband_ε2": {"0.5 eV": 67, "0.75 eV": 36, "1 eV": 25, "1.25 eV": 16, "1.5 eV": 8.3, "2 eV": 11, "3 eV": 8.0, "5 eV": 7.0}, "plasmonic_quality_−ε1/ε2_at_633_nm": 0.28, "colour_CIELAB": {"L*": 75, "a*": -3, "b*": 15, "C*": 15}, "sunlight_absorbed_by_an_opaque_piece_percent": 38, "daylight_through_a_10_nm_film_percent": 40, "width_of_hyperbolic_range_eV": 0.0, "absorption_of_a_small_sphere_in_water_um2_per_um3": {"400 to 700 nm": 25, "700 to 1350 nm": 7.2}, "mean_interband_ε2_from_800_to_2500_nm": 27}, "structure": {"cell": {"a": 5.708, "b": 12.301, "c": 5.688}, "sites": [["Mg", "8j", 0.2411, 0.3415, 0], ["Ni", "4a", 0, 0, 0.25], ["Pd", "4b", 0.5, 0, 0.25], ["Ge", "8j", 0.2247, 0.119, 0]], "relaxed_in": "r²SCAN", "starting_structure": "a calculated one from the Alexandria database"}, "ground_state": {"method": "r²SCAN", "program": "dft", "energy_above_hull_meV_per_atom": 55, "magnetic_order": "none"}, "notes_on_the_results": {"notes": ["The free electrons' plasma energy is 5.02 eV (5.1 along a, 4.8 along b and 5.2 along c). The mean ε₁ first rises through zero at 2.65 eV, but with an ε₂ of 7.3 that is too damped to count as a plasmon. The lowest zero that is sharp, or has little loss, is the plasmon at 15.78 eV.", "Up to 8 eV, the mean ε₂ of the transitions between bands has local peaks of 11 at 2.0 eV and 12 at 3.9 eV. It is already over 1 at 0.3 eV, the lowest energy that is looked at, so no onset is given. A clear window, in which it stays under 1 just above the plasmon, is looked for only where the plasmon lies under 5 eV.", "At 633 nm, depending on the polarisation, it reflects 49% along a, 52% along b and 51% along c, a contrast of 2 points by the unrounded values.", "Between 0.5 and 5 eV, a small sphere of it in water absorbs with its most prominent peak at 2.52 eV, where its cross-section for each volume is 32 μm² per μm³ and ε is −0.15 + 5.6i for the polarisation that absorbs most. By 5 eV that cross-section has risen further, to 73. The sphere's plasmon needs ε₁ near −3.5 and a small ε₂.", "From 3.64 eV to 4.52 eV, ε₁ is negative for one polarisation and positive for another, and that is the widest of several such stretches. But to count as hyperbolic it has to be larger in size than ε₂ in both, and no such range is 0.05 eV wide. Within that stretch it comes nearest at 3.96 eV, where ε is −1.4 + 10i along a, 1.7 + 12i along b and −0.02 + 13i along c."]}, "run_times": {"this_property": ["r²SCAN single point with independent-particle optics (12 atoms, 288 k-points, 144-point k-mesh for the optics, 167 bands, k·p interpolation between the k-points): 85 s on 4 vCPUs (AMD EPYC)."]}}